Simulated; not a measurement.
{"formula": "SrSiF", "space_group": "R-3m", "property": "spin–orbit splittings at the band edges", "method": {"name": "r²SCAN with spin–orbit coupling", "program": "dft", "known_error": "In our tests on 11 semiconductors with no atom heavier than tellurium, r²SCAN's split-off energies were typically 5% under the measured ones (in Carrier and Wei, arXiv:cond-mat/0403409), while its gaps are usually too narrow, and its spin splittings have had only one test against measurement (Sakano et al., arXiv:1205.3005)."}, "notes": ["The bands, and so the gap, were made self-consistent with spin–orbit coupling, with no atom moved.", "The crystal has an inversion, which with time reversal keeps every level twofold, so no band's spins are split.", "Coordinates of k are in the reciprocal axes of the conventional cell."], "structure": {"cell": {"a": 3.997, "c": 26.11}, "sites": [["Sr", "6c", 0, 0, 0.1009], ["Si", "6c", 0, 0, 0.3498], ["F", "6c", 0, 0, 0.1975]], "relaxed_in": "r²SCAN", "starting_structure": "a calculated one from the Alexandria database"}, "values": {"r²SCAN_gap_without_the_coupling_eV": 0.52, "r²SCAN_gap_with_the_coupling_eV": 0.52, "valence_top_at": "zone-boundary point k = (0, 0, 1.5)", "conduction_bottom_at": "zone-boundary point k = (0, 0.5, 1)", "valence_spin_splitting_meV": 0, "valence_spin_splitting_coefficient_α_eV_Å": 0, "conduction_spin_splitting_meV": 0, "conduction_spin_splitting_coefficient_α_eV_Å": 0}, "ground_state": {"method": "r²SCAN", "program": "dft", "energy_above_hull_meV_per_atom": 42, "magnetic_order": "none"}, "notes_on_the_results": {"notes": ["Without the coupling, neither edge is a threefold level that lies clear of the other bands, so no split-off energy is given.", "The remaining notes are on the crystal's structure and ground state.", "At its size, the gap in r²SCAN is typically 20 to 40% too narrow, by our tests, and can be under half the real one."]}, "run_times": {"this_property": ["r²SCAN+SOC single point with band energies (6 atoms, 121 k-points, with a search for the band edges over many further k-points): 7 s on 16 vCPUs (AMD EPYC)."]}}